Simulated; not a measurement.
{"material": "amorphous SiO₂/largely crystalline HfO₂ with an oxide layer of 50% Be and 50% Ti", "family": "dipole layers between amorphous silica and largely crystalline hafnia", "design": {"dopant": "Ti", "codopant": "Be", "share": 50}, "added_cations_1e14_per_cm2": {"Be": 3.63, "Ti": 3.63}, "method": "Learned potentials made this structure. NEP89 quenched the two films, and PET-MAD relaxed them, and then, with every mass set to 25 u, melted the middle of the stack at 5000 K, held it at 3200 K for 4.5 ps, cooled it to 1400 K in 9 ps and then to 100 K, and relaxed it. r²SCAN at 500 eV (PAW, Γ point, dipole correction) then relaxed it for up to 12 steps, towards 0.12 eV/Å. Atoms tagged 0 stayed where the potentials put them, and those tagged 2 moved as one body. The undoped stacks' and crystalline oxides' values were calculated beforehand in the DFT code, with the same PAW files. A threshold shift is the vacuum step of a blank, which is the same stack with a layer of HfO₂, less this stack's.", "check_against_measurements": "This method missed its check: for six elements, differences between mean shifts were 0.32 V off, where 0.25 was allowed and predicting no change gives 0.44. That supports a large change's direction, and not its size. The other quantities are unchecked. No measured shift was compared for Be. Measured with Ti alone, in other stacks: about +0.25 V for 1 nm of its oxide (Maeng et al., Applied Physics Letters 96, 082905, 2010).", "limits": "There is no silicon channel, gate metal or fixed charge, and the layer was put at the interface by hand. The potentials have no explicit long-range electrostatics. PET-MAD's energies favour large dipoles more than r²SCAN's do, so it probably exaggerates differences between layers. The slab's free faces can set its gap. The melt's height is fixed by an assumed volume for each oxide, which the added thickness mostly repeats.", "note": "This is one small glass. Its step scatters from glass to glass by 0.6 to 1.2 V, depending on the layer, so only the mean of many is a prediction. A state's shares are as the DFT code divides it among the atoms, and another division would give other shares.", "zero_of_the_shifts": "The blank only adds HfO₂ to HfO₂, which should shift nothing, yet its vacuum step lies 0.26 ± 0.05 V from that of the stack with no layer, for an unknown cause. So the zero of these shifts is unsure by about that much, and those from the blank were mostly more negative than the measured ones.", "threshold_shift_of_all_cells_V": {"mean": 0.081, "standard_error": 0.068, "cells": 128, "mean_from_the_stack_with_no_layer": 0.345}, "r2SCAN": {"vacuum_step_hafnia_less_silica_eV": -1.64, "slab_gap_eV": 3.413, "highest_filled_state_shares": {"O": 0.93, "Si": 0.0, "Hf": 0.06, "Ti": 0.0, "Be": 0.01}, "lowest_empty_state_shares": {"O": 0.21, "Si": 0.0, "Hf": 0.02, "Ti": 0.76, "Be": 0.01}, "threshold_shift_V": -0.284, "largest_force_left_eV_per_angstrom": 0.109, "dopants": {"Be": {"effective_coordination_number": 3.65, "oxygen_bond_angstrom": 1.624, "share_of_its_oxygens_on_Si": 0.0, "share_of_its_oxygens_on_Hf": 1.0}, "Ti": {"effective_coordination_number": 4.13, "oxygen_bond_angstrom": 1.837, "share_of_its_oxygens_on_Si": 0.47, "share_of_its_oxygens_on_Hf": 0.47}}, "Si_O_Si_bridges": 42, "oxygens_on_one_Si": 12, "O_O_bonds": 0}, "structure_from_the_learned_potentials": {"cell_angstrom": [10.5, 10.5, 28.0], "elements": "O O O O O Si O Si O O O O Si O Si O Si O Si O O O O Si O Si Si Si O Si O O O Si O Si Si O Si Si O O Si O O Si O Si O O O O O O O Si Si O O O O Si O O O O O O Si O O Si O O O O Hf O Hf Hf Hf Hf O O O O O O O Hf O O O O O O Hf O Hf Hf O O O O O O Hf O O O O Hf O Hf O O O Hf O Hf O O O O Hf O O O O O Hf Hf Hf O O Hf Hf O O Hf O Hf Hf Hf O Ti Be O O Ti O O O Ti Ti O Be O O O Be O O Be", "tags": "11101000101010011001111111101001000111111101001000110011101000000100001011211122222121222121112122121111212211212121222222112212221211111211211211111111111111111111", "positions_angstrom": [[5.251, 0.363, 10.401], [2.257, 7.829, 9.82], [4.958, 3.038, 11.727], [7.817, 4.798, 7.854], [9.956, 0.404, 14.116], [1.522, 1.25, 6.103], [5.402, 3.393, 7.597], [4.64, 0.647, 6.234], [7.708, 1.602, 17.136], [2.52, 8.545, 5.283], [3.619, 2.166, 9.605], [1.077, 5.396, 6.583], [4.234, 0.734, 9.224], [9.558, 6.74, 7.815], [8.636, 4.002, 6.697], [9.525, 0.912, 9.114], [3.767, 10.362, 13.931], [3.071, 0.876, 5.989], [10.462, 2.067, 8.456], [2.257, 0.393, 13.845], [1.276, 9.01, 12.09], [7.515, 6.839, 9.441], [6.742, 10.242, 12.398], [9.902, 5.374, 11.516], [10.381, 8.922, 9.947], [0.973, 8.067, 10.805], [2.682, 8.735, 16.222], [1.106, 8.886, 6.0], [8.762, 5.676, 12.641], [4.436, 5.568, 5.602], [0.708, 10.421, 5.54], [0.614, 2.965, 9.619], [4.964, 9.688, 5.6], [10.241, 6.297, 6.395], [1.336, 2.779, 5.497], [7.331, 8.105, 10.402], [3.856, 3.39, 10.642], [8.174, 7.968, 11.788], [5.471, 9.761, 11.54], [9.314, 10.138, 10.094], [4.216, 4.628, 9.654], [9.33, 5.105, 10.023], [2.011, 4.146, 6.13], [7.878, 9.479, 9.726], [1.316, 8.785, 7.627], [4.153, 4.334, 8.081], [2.47, 3.734, 11.373], [5.995, 3.208, 6.072], [0.04, 7.7, 5.617], [4.352, 5.691, 7.222], [0.433, 6.627, 11.351], [9.758, 7.779, 13.946], [7.597, 3.036, 5.967], [9.241, 5.176, 5.728], [3.002, 10.2, 9.194], [1.045, 3.017, 11.163], [8.422, 7.181, 13.166], [9.753, 3.099, 7.438], [3.454, 8.318, 17.553], [5.626, 4.54, 5.207], [3.855, 8.33, 7.522], [4.02, 8.399, 5.892], [4.667, 7.1, 5.156], [5.421, 1.825, 5.468], [1.115, 1.322, 7.648], [5.778, 8.333, 10.822], [2.792, 3.655, 7.483], [5.012, 0.698, 7.818], [2.661, 8.774, 8.544], [3.067, 4.83, 5.088], [3.795, 9.26, 15.123], [8.626, 5.834, 8.783], [4.826, 1.103, 14.334], [9.208, 2.806, 15.385], [2.258, 2.015, 22.911], [0.531, 5.231, 14.422], [4.263, 9.666, 18.783], [5.689, 8.307, 19.161], [7.507, 8.413, 22.484], [2.256, 5.827, 21.389], [0.507, 8.414, 22.487], [0.507, 3.163, 22.486], [7.508, 6.94, 21.096], [9.37, 5.625, 18.941], [0.506, 9.665, 20.902], [9.261, 6.657, 16.415], [0.508, 1.692, 21.096], [5.758, 7.268, 22.91], [0.508, 4.415, 20.904], [5.84, 4.996, 15.942], [9.255, 9.707, 22.857], [4.173, 4.711, 16.827], [2.217, 5.355, 19.292], [0.084, 4.52, 16.974], [9.256, 2.015, 22.91], [5.859, 0.378, 19.281], [4.008, 8.413, 22.487], [7.506, 1.69, 21.096], [5.794, 2.892, 13.474], [5.756, 5.827, 21.388], [5.558, 4.765, 14.022], [0.219, 1.245, 17.459], [5.588, 3.034, 18.733], [7.754, 4.43, 17.014], [2.257, 7.266, 22.912], [2.321, 2.944, 18.47], [5.756, 0.578, 21.386], [9.257, 7.266, 22.912], [7.899, 7.681, 18.355], [2.298, 0.152, 19.147], [4.005, 4.413, 20.905], [7.636, 8.061, 16.159], [7.506, 9.664, 20.9], [9.328, 0.748, 16.063], [4.005, 9.663, 20.903], [1.736, 2.605, 15.576], [2.254, 9.708, 22.86], [2.256, 0.578, 21.387], [0.507, 6.941, 21.097], [9.257, 0.578, 21.385], [5.757, 2.017, 22.911], [5.756, 4.459, 22.862], [9.384, 0.118, 11.666], [9.168, 0.091, 19.34], [7.507, 3.162, 22.487], [4.007, 1.691, 21.097], [9.02, 9.494, 16.922], [4.007, 6.939, 21.1], [7.505, 4.414, 20.903], [2.254, 4.458, 22.863], [7.389, 3.759, 18.971], [9.257, 5.827, 21.387], [7.424, 9.646, 18.808], [0.148, 7.985, 18.53], [1.779, 7.556, 15.569], [2.236, 1.417, 17.141], [3.967, 4.314, 18.751], [9.256, 4.456, 22.86], [4.162, 0.715, 17.17], [5.97, 0.892, 16.202], [5.757, 9.708, 22.86], [0.407, 9.845, 18.64], [0.53, 4.0, 18.908], [4.007, 3.162, 22.488], [4.209, 9.679, 12.538], [0.202, 6.819, 15.168], [7.84, 2.984, 16.224], [0.024, 3.96, 11.989], [5.883, 5.579, 19.181], [8.146, 0.606, 13.106], [9.271, 3.066, 19.134], [7.287, 7.343, 14.293], [1.629, 9.926, 16.638], [0.776, 0.116, 12.795], [0.333, 3.675, 15.364], [7.596, 2.297, 12.946], [6.275, 7.006, 18.475], [7.532, 0.251, 14.889], [6.334, 2.901, 15.566], [6.205, 6.796, 16.77], [9.155, 5.285, 17.281], [6.387, 9.558, 16.936], [1.1, 1.528, 11.74], [9.405, 7.15, 18.458]]}, "structure_after_r2SCAN": {"cell_angstrom": [10.5, 10.5, 28.0], "elements": "O O O O O Si O Si O O O O Si O Si O Si O Si O O O O Si O Si Si Si O Si O O O Si O Si Si O Si Si O O Si O O Si O Si O O O O O O O Si Si O O O O Si O O O O O O Si O O Si O O O O Hf O Hf Hf Hf Hf O O O O O O O Hf O O O O O O Hf O Hf Hf O O O O O O Hf O O O O Hf O Hf O O O Hf O Hf O O O O Hf O O O O O Hf Hf Hf O O Hf Hf O O Hf O Hf Hf Hf O Ti Be O O Ti O O O Ti Ti O Be O O O Be O O Be", "tags": "11101000101010011001111111101001000111111101001000110011101000000100001011211122222121222121112122121111212211212121222222112212221211111211211211111111111111111111", "positions_angstrom": [[5.326, 0.278, 10.37], [2.297, 7.816, 9.814], [5.034, 3.073, 11.807], [7.817, 4.798, 7.854], [10.112, 0.4, 14.147], [1.522, 1.25, 6.103], [5.402, 3.393, 7.597], [4.64, 0.647, 6.234], [7.947, 1.57, 17.205], [2.52, 8.545, 5.283], [3.707, 2.139, 9.683], [1.077, 5.396, 6.583], [4.272, 0.704, 9.245], [9.558, 6.74, 7.815], [8.636, 4.002, 6.697], [9.527, 0.922, 9.127], [3.904, 10.377, 14.01], [3.071, 0.876, 5.989], [10.462, 2.067, 8.456], [2.385, 0.385, 13.92], [1.371, 9.009, 12.105], [7.567, 6.848, 9.503], [6.849, 10.332, 12.422], [9.963, 5.368, 11.489], [10.458, 8.965, 9.969], [1.033, 8.078, 10.817], [2.9, 8.67, 16.286], [1.106, 8.886, 6.0], [8.869, 5.671, 12.663], [4.436, 5.568, 5.602], [0.708, 10.421, 5.54], [0.661, 2.936, 9.618], [4.964, 9.688, 5.6], [10.241, 6.297, 6.395], [1.336, 2.779, 5.497], [7.438, 8.099, 10.492], [3.948, 3.394, 10.682], [8.344, 7.988, 11.848], [5.585, 9.779, 11.591], [9.375, 10.164, 10.138], [4.278, 4.611, 9.655], [9.361, 5.098, 10.008], [2.011, 4.146, 6.13], [7.946, 9.478, 9.799], [1.316, 8.785, 7.627], [4.153, 4.334, 8.081], [2.539, 3.758, 11.36], [5.995, 3.208, 6.072], [0.04, 7.7, 5.617], [4.352, 5.691, 7.222], [0.482, 6.631, 11.327], [9.988, 7.709, 13.976], [7.597, 3.036, 5.967], [9.241, 5.176, 5.728], [3.011, 10.202, 9.193], [1.125, 3.02, 11.152], [8.613, 7.18, 13.214], [9.753, 3.099, 7.438], [3.714, 8.262, 17.598], [5.626, 4.54, 5.207], [3.855, 8.33, 7.522], [4.02, 8.399, 5.892], [4.667, 7.1, 5.156], [5.421, 1.825, 5.468], [1.115, 1.322, 7.648], [5.907, 8.307, 10.984], [2.792, 3.655, 7.483], [5.012, 0.698, 7.818], [2.661, 8.774, 8.544], [3.067, 4.83, 5.088], [3.968, 9.24, 15.167], [8.626, 5.834, 8.783], [4.962, 1.108, 14.437], [9.446, 2.767, 15.471], [2.512, 1.911, 23.019], [0.734, 5.149, 14.481], [4.496, 9.587, 18.871], [5.932, 8.233, 19.238], [7.762, 8.308, 22.592], [2.51, 5.722, 21.496], [0.762, 8.31, 22.594], [0.762, 3.058, 22.594], [7.762, 6.835, 21.204], [9.597, 5.555, 19.016], [0.761, 9.56, 21.009], [9.486, 6.578, 16.45], [0.762, 1.587, 21.204], [6.013, 7.164, 23.018], [0.762, 4.31, 21.011], [6.062, 4.934, 16.041], [9.51, 9.602, 22.965], [4.413, 4.623, 16.941], [2.476, 5.26, 19.401], [0.334, 4.471, 17.067], [9.511, 1.911, 23.018], [6.094, 0.291, 19.386], [4.262, 8.308, 22.595], [7.761, 1.586, 21.204], [5.911, 2.882, 13.545], [6.011, 5.722, 21.496], [5.741, 4.74, 14.128], [0.448, 1.17, 17.525], [5.86, 2.963, 18.826], [8.007, 4.376, 17.089], [2.511, 7.162, 23.02], [2.565, 2.857, 18.569], [6.011, 0.473, 21.493], [9.512, 7.162, 23.019], [8.153, 7.623, 18.45], [2.538, 0.062, 19.244], [4.26, 4.308, 21.013], [7.871, 8.006, 16.249], [7.761, 9.559, 21.008], [9.539, 0.704, 16.126], [4.26, 9.558, 21.01], [2.004, 2.572, 15.68], [2.509, 9.603, 22.968], [2.511, 0.473, 21.494], [0.762, 6.836, 21.205], [9.512, 0.474, 21.493], [6.011, 1.912, 23.018], [6.011, 4.354, 22.97], [9.492, 0.169, 11.696], [9.413, 0.003, 19.432], [7.761, 3.058, 22.594], [4.262, 1.586, 21.205], [9.276, 9.43, 16.954], [4.261, 6.835, 21.208], [7.759, 4.309, 21.011], [2.508, 4.353, 22.971], [7.662, 3.708, 19.055], [9.512, 5.723, 21.495], [7.659, 9.573, 18.916], [0.39, 7.904, 18.617], [2.002, 7.484, 15.637], [2.465, 1.349, 17.22], [4.22, 4.209, 18.861], [9.511, 4.352, 22.967], [4.389, 0.654, 17.263], [6.192, 0.864, 16.284], [6.012, 9.604, 22.967], [0.645, 9.765, 18.719], [0.789, 3.934, 18.999], [4.262, 3.058, 22.595], [4.33, 9.741, 12.594], [0.42, 6.748, 15.209], [8.071, 2.943, 16.301], [0.094, 3.963, 11.959], [6.151, 5.509, 19.288], [8.277, 0.65, 13.155], [9.535, 2.999, 19.238], [7.505, 7.366, 14.364], [1.855, 9.85, 16.736], [0.919, 0.125, 12.829], [0.579, 3.62, 15.466], [7.734, 2.343, 13.029], [6.523, 6.93, 18.571], [7.717, 0.25, 14.94], [6.561, 2.865, 15.639], [6.459, 6.729, 16.873], [9.404, 5.231, 17.34], [6.648, 9.532, 17.019], [1.23, 1.552, 11.784], [9.636, 7.087, 18.592]]}, "run_times": ["melt and quench of 2 cells with the learned potential PET-MAD, 64 runs (164 atoms): 2,217 to 6,527 s each on 4 vCPUs (AMD EPYC, Intel Xeon).", "r²SCAN relaxation, 128 runs (164 atoms): 104 to 839 s each on 16 vCPUs (AMD EPYC, Intel Xeon).", "HSE06 single point, 4 runs (164 atoms): 380 to 562 s each on 16 vCPUs (AMD EPYC)."]}